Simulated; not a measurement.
{"formula": "Ba2ZrSnO6", "space_group": "Fm-3m", "property": "Mössbauer parameters", "of": {"nucleus": "119Sn"}, "method": {"name": "r²SCAN", "program": "dft", "known_error": "In our tests its isomer shifts missed 27 measured ones by 0.12 mm/s on average, and its splittings were typically a quarter off, and too large for tin(II)."}, "notes": ["The parameters are for atoms at rest. Velocities are for the γ ray of 23.87 keV.", "The isomer shift is against CaSnO₃ or SnO₂, from the density at the nucleus by a straight line that is fitted to the measured shifts of 27 sites. How well it ranks similar crystals hasn't been tested.", "The values leave out spin–orbit coupling.", "The remaining notes are on the crystal's structure and ground state.", "The gap in r²SCAN is typically 20 to 30% too narrow, by our tests."], "structure": {"cell": {"a": 8.332}, "sites": [["Ba", "8c", 0.25, 0.25, 0.25], ["Zr", "4a", 0, 0, 0], ["Sn", "4b", 0.5, 0.5, 0.5], ["O", "24e", 0.2514, 0, 0]], "relaxed_in": "r²SCAN", "starting_structure": "a calculated one from the Materials Project"}, "values": {"sites": {"Sn": {"isomer_shift_mm_per_s": 0.06, "quadrupole_splitting_mm_per_s": 0}}}, "ground_state": {"method": "r²SCAN", "program": "dft", "energy_above_hull_meV_per_atom": 0, "magnetic_order": "none"}, "notes_on_the_results": {"notes": ["By Löwdin's projections, Sn's valence shell holds 0.77 s and 1.52 p electrons. These counts move charge from anions to cations, so they compare only between sites with like neighbours, and to about 0.03 electron. In a few test crystals an s electron was worth about +3.6 mm/s of shift, and a p electron −0.4."]}, "run_times": {"this_property": ["r²SCAN single point with electric field gradients (10 atoms, 7×7×7 k-mesh): 5 s on 4 vCPUs (AMD EPYC).", "r²SCAN single point (10 atoms, 7×7×7 k-mesh): 6 s on 4 vCPUs (AMD EPYC).", "Together these used 44 vCPU-seconds."]}}